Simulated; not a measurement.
{"title": "an adsorbed Ir atom taking O from the terrace, and leaving as IrO, on Ir(111) with 1 O on the cell's terrace", "sort": "a metal adatom's uptake of a ligand, and its desorption", "process": "chemical etching, by neutral molecules or atoms in a vacuum, with no ions, light or solvent", "equation": "*Ir + *O → IrO(g)", "notation": "A star marks an atom or group that is bound to the metal, and (g) one molecule in the gas. The adatom is written with every ligand that touches it, whether or not that also touches the terrace.", "surface": "Ir(111), with one Ir adatom as *Ir, and 1 further O on the terrace in each cell (1.0 per nm²). A learned potential relaxed 240 arrangements, and DFT 3 of the lowest that have just those ligands on the adatom, a further O near it and a whole terrace. The lowest that kept those ligands and the terrace in DFT is used, and another form may be lower.", "series": [{"series": "A metal's adatom takes a ligand from the terrace and desorbs (the element that it takes: O; the atoms of that element that it already has: 0; its other ligands, which are O atoms: 0; the atoms of that element on the cell's terrace: 1)", "what_changes": "the metal and its face", "here": "Ir on Ir(111)"}, {"series": "A metal's adatom takes a ligand from the terrace and desorbs (the metal and its face: Ir on Ir(111); the atoms of that element that it already has: 0; its other ligands, which are O atoms: 0; the atoms of that element on the cell's terrace: 1)", "what_changes": "the element that it takes", "here": "O"}, {"series": "A metal's adatom takes a ligand from the terrace and desorbs (the metal and its face: Ir on Ir(111); the element that it takes: O; its other ligands, which are O atoms: 0; the atoms of that element on the cell's terrace: 1)", "what_changes": "the atoms of that element that it already has", "here": 0}], "method": {"slab": "The slab was cut from the bulk crystal, with 4 atomic layers. The lowest 2 are held at the bulk's places. For this record DFT relaxed all but the 32 held atoms of the slab's 66 (Ir₆₅O), in a periodic cell of 10.84 by 10.84 Å at 120° (1.02 nm²) that is 22.5 Å high.", "dft": "Plane-wave PAW DFT, with a cutoff of 570 eV (around which the plane waves fade out), a 3×3 mesh of k-points shifted from Γ by 0.5 and 0.5 of a step, Gaussian smearing of 0.2 eV and a dipole correction. Each gas is one molecule in a box, at the same cutoff. Structures were converged on r²SCAN+rVV10's own forces, to 0.03 eV/Å unless a doubt says otherwise, by our optimiser, in which a learned potential only chooses the next point. Each energy is then a single point with a search for lower electronic states, magnetic ones included. The values in rev-vdW-DF2 and RPBE are such single points on r²SCAN+rVV10's structures, and not those methods' own minima or saddles. RPBE has no dispersion term, so can put a state that dispersion binds, as it does a large adsorbed molecule, far too high.", "search": "Paths were searched with the potential PET-MAD (PET-MAD-S 1.6, learned from r²SCAN without spin), with D3(BJ) added. From 2 choices of reacting atoms it relaxed 95 poses with the bonds half made, tried to climb from 1 of them to saddles, and drove the bonds from 10 other starts, and found 11 paths, repeats included. The choices were of these sorts: with O pulled along the terrace; with O pulled off the terrace. 3 of the lowest paths were then tried in DFT. The record gives the lowest, preferring those without side reactions. Each saddle has a negative curvature in DFT, and was followed down on both sides. A lower path, or another reaction altogether, may exist. Beside those counts, a second search from 21 new starts, with another learned potential, offered DFT one further path. The path leaves out a move of over 1 Å on the terrace. So a learned potential tried 250 hops, turns and uptakes, in search of a whole route, with any minima that the terrace's symmetry or an exchange of like atoms relates taken as one. DFT sized 1 route, by a few steps of relaxation at new minima, and across the proposed modes of new saddles.", "zero_point_terms": "They are harmonic, from the vibrations of 8 atoms at and around the reacting bonds, with all the others held.", "warnings": "The optimiser's points go through the program's interface for dynamics, which can warn of a trajectory's energy whenever the search jumps to an unrelated structure. A real change of electronic state at a given structure shows against its single point, and is then listed as a doubt."}, "known_errors": ["This sort of step hasn't been checked against measurements. In a related check of 14 measured bonds of H, O, Cl and I atoms to metals, r²SCAN+rVV10 overbound by a mean 12% (28% in the four with a halogen), where RPBE erred by 5%.", "In 25 such steps whose site and path were searched again, from other seeds and harder, the barrier moved by a mean 0.09 eV (16%). It fell by 0.1 to 0.2 eV in four, and rose by 0.1 to 0.5 eV in six. ", "Energies are electronic ones, extrapolated to no smearing, with no zero-point, thermal or entropy terms and no spin–orbit coupling. They hold for this slab and coverage, and the slab's size wasn't varied for this case.", "The adatom stands for one that a step edge, an ion or earlier etching has supplied, and the cost of making it isn't included. Real metals often etch through a thicker reacted layer, or as dimers and trimers, which weren't calculated.", "In tests on other adsorbates, a slab of six planes bound them more strongly than this one, by a mean 0.11 eV in r²SCAN+rVV10 (5% for CO)."], "doubts": ["The leaving molecule has an open shell, for which semilocal DFT without spin–orbit coupling is less sure. That bears only on the energies to the gas."], "reacting_bonds": {"mechanism_searched": "The adatom binds one more O, which may also stay bound to the terrace. The path ends at the adsorbed IrO, if that has a minimum, and the desorption is then given only as an energy.", "bonds_to_form": ["Ir65–O66"], "bonds_free_to_break_or_stay": ["Ir63–O66", "Ir62–O66"]}, "outcome": "One saddle was found on the path. The step's largest rise is from the path's end to the products apart. The barrier counts from before a move of 1.3 Å to the path's start, whose own saddle wasn't located. At the path's end the new ligand is on 1 terrace atom.", "values": [{"quantity": "barrier", "definition": "The energy of the saddle less that of the surface before the step. The path itself starts 0.24 eV above the latter, and no saddle between those two was converged.", "eV": {"r²SCAN+rVV10": 0.66, "rev-vdW-DF2": 0.56, "RPBE": 0.56}, "agreement": "The slab's 2 methods with dispersion span 0.10 eV, or 15% of r²SCAN+rVV10's value.", "zero_point_term_to_add_eV": {"r²SCAN+rVV10": -0.02}}, {"quantity": "reverse barrier", "definition": "The energy of the saddle less that of the path's end.", "eV": {"r²SCAN+rVV10": 0.71, "rev-vdW-DF2": 0.63, "RPBE": 0.71}, "agreement": "The slab's 2 methods with dispersion span 0.08 eV, or 11% of r²SCAN+rVV10's value.", "zero_point_term_to_add_eV": {"r²SCAN+rVV10": -0.03}}, {"quantity": "largest rise", "definition": "Each method's own largest rise from one state to a later one, between the reactants and the products, among the states that it calculated. In r²SCAN+rVV10 it's from the path's end to the products apart.", "eV": {"r²SCAN+rVV10": 4.86, "rev-vdW-DF2": 4.85, "RPBE": 3.66}, "agreement": "The slab's 2 methods with dispersion span 0.01 eV, or 0% of r²SCAN+rVV10's value.", "zero_point_term_to_add_eV": {"r²SCAN+rVV10": -0.03}}, {"quantity": "reaction energy", "definition": "The energy of the products apart less that of the surface before the step. It's negative where the step releases energy. The surface after was relaxed from this path's end, and may not be in its lowest form.", "eV": {"r²SCAN+rVV10": 4.81, "rev-vdW-DF2": 4.78, "RPBE": 3.5}, "agreement": "The slab's 2 methods with dispersion agree on the sign, and span 0.03 eV, or 1% of r²SCAN+rVV10's value. RPBE, without dispersion, has the same sign as r²SCAN+rVV10.", "zero_point_term_to_add_eV": {"r²SCAN+rVV10": -0.03}}, {"quantity": "reaction energy before anything leaves", "definition": "The energy of the path's end less that of the surface before the step. The path's end may not be the adsorbed product's lowest form.", "eV": {"r²SCAN+rVV10": -0.05, "rev-vdW-DF2": -0.07, "RPBE": -0.16}, "agreement": "The slab's 2 methods with dispersion agree on the sign, and span 0.02 eV. RPBE, without dispersion, has the same sign as r²SCAN+rVV10.", "zero_point_term_to_add_eV": {"r²SCAN+rVV10": 0.0}}, {"quantity": "desorption energy of what leaves", "definition": "The energy of the products apart less that of the path's end. It includes the surface's relaxation afterwards, and no barrier to it was searched for. The path's end may not be the adsorbed product's lowest form.", "eV": {"r²SCAN+rVV10": 4.86, "rev-vdW-DF2": 4.85, "RPBE": 3.66}, "agreement": "The slab's 2 methods with dispersion agree on the sign, and span 0.01 eV, or 0% of r²SCAN+rVV10's value. RPBE, without dispersion, has the same sign as r²SCAN+rVV10.", "zero_point_term_to_add_eV": {"r²SCAN+rVV10": -0.03}}, {"quantity": "reaction energy to the lowest adsorbed product found", "definition": "The energy of the lowest adsorbed product of a separate search, to which no path was calculated, less that of the surface before the step. In it the adatom is on 3 terrace atoms, and has O at 1.70 Å (clear of the terrace).", "eV": {"r²SCAN+rVV10": -1.18, "rev-vdW-DF2": -1.21, "RPBE": -1.5}, "agreement": "The slab's 2 methods with dispersion agree on the sign, and span 0.03 eV, or 3% of r²SCAN+rVV10's value. RPBE, without dispersion, has the same sign as r²SCAN+rVV10."}, {"quantity": "desorption energy from the lowest adsorbed product found", "definition": "The energy of the products apart less that of this adsorbed product. No barrier to it was searched for.", "eV": {"r²SCAN+rVV10": 6.0, "rev-vdW-DF2": 5.99, "RPBE": 5.0}, "agreement": "The slab's 2 methods with dispersion agree on the sign, and span 0.01 eV, or 0% of r²SCAN+rVV10's value. RPBE, without dispersion, has the same sign as r²SCAN+rVV10."}], "rate_constants": {"about": "log₁₀ of rates in s⁻¹ over one saddle at one site, by harmonic transition-state theory. Each takes its method's energies, and r²SCAN+rVV10's quantum vibrations of the atoms that the zero-point terms cover, with those under 50 cm⁻¹ raised to that. The spread is that of the methods with dispersion. It isn't the whole error, since tunnelling, other paths, anharmonic motion and the other atoms' entropy are left out. None is given where a barrier is too low for the theory, or from a molecule that the method binds by under 3kT. They haven't been checked against measurements, and aren't rates of growth or etching.", "tables": [{"of": "From the surface before the step over the saddle. The products lie above this saddle, so the whole step can be far slower.", "rates": [{"celsius": 25, "log10_per_second": {"r²SCAN+rVV10": 2.0, "rev-vdW-DF2": 3.6, "RPBE": 3.7}, "spread_in_decades": 1.6}, {"celsius": 250, "log10_per_second": {"r²SCAN+rVV10": 6.7, "rev-vdW-DF2": 7.7, "RPBE": 7.7}, "spread_in_decades": 1.0}, {"celsius": 600, "log10_per_second": {"r²SCAN+rVV10": 9.3, "rev-vdW-DF2": 9.8, "RPBE": 9.8}, "spread_in_decades": 0.5}]}, {"of": "Backwards from the path's end over the saddle.", "rates": [{"celsius": 25, "log10_per_second": {"r²SCAN+rVV10": 1.2, "rev-vdW-DF2": 2.4, "RPBE": 1.1}, "spread_in_decades": 1.2}, {"celsius": 250, "log10_per_second": {"r²SCAN+rVV10": 6.2, "rev-vdW-DF2": 7.0, "RPBE": 6.2}, "spread_in_decades": 0.8}, {"celsius": 600, "log10_per_second": {"r²SCAN+rVV10": 8.9, "rev-vdW-DF2": 9.4, "RPBE": 8.9}, "spread_in_decades": 0.5}]}]}, "notes": ["In rev-vdW-DF2 the atoms' moments differ much from r²SCAN+rVV10's in the surface before the step and the saddle.", "In RPBE the atoms' moments differ much from r²SCAN+rVV10's in the surface before the step and the saddle."], "states": {"about": "All of these are r²SCAN+rVV10's, unless a key names another method. An atom's number is its place in the cell, and a bonded neighbour is any atom within about 1.3 times the sum of the covalent radii, which at a saddle can be a mere contact. Energies count from the surface before the step, with any arriving gas far away. An imaginary wavenumber is from DFT's curvature along a direction that the optimiser's model gave, so its size is a lower limit. Atoms' moments are Hirshfeld's. Where a molecule has no bound empty level, its LUMO is a state of its box. A d band's centre is taken from 10 eV below the Fermi level to 5 eV above. The dipole is the whole cell's, and is positive where its positive end is on top.", "in_order": [{"state": "the surface before the step", "is": "a minimum", "energy_eV": 0.0, "lengths_Å": {"Ir65–O66": 4.2, "Ir63–O66": 2.05, "Ir62–O66": 2.04}, "bonded_neighbours_Å": {"Ir62": "O66 2.04, 9 Ir at 2.66 to 2.76", "Ir63": "O66 2.05, 9 Ir at 2.68 to 2.77", "Ir65": "Ir53 2.45, Ir52 2.45, Ir56 2.46", "O66": "Ir62 2.04, Ir51 2.04, Ir63 2.05"}, "bader_charges_e": {"Ir62": 0.2, "Ir63": 0.2, "Ir65": -0.04, "O66": -0.82}, "moments_muB": {"cell": 2.06, "Ir62": 0.01, "Ir63": 0.02, "Ir65": 1.04, "O66": 0.0}, "work_function_eV": 5.17, "d_band_centres_from_the_fermi_level_eV": {"Ir62": -2.51, "Ir63": -2.53, "Ir65": -2.03}, "dipole_e_Å": 0.27}, {"state": "the path's start", "is": "a minimum", "energy_eV": 0.24, "lengths_Å": {"Ir65–O66": 3.11, "Ir63–O66": 2.04, "Ir62–O66": 2.02}, "other_bonds_since_the_reactants": "Ir51–Ir65 formed, and Ir53–Ir65 parted"}, {"state": "the saddle", "is": "a saddle", "energy_eV": 0.66, "lengths_Å": {"Ir65–O66": 2.41, "Ir63–O66": 2.03, "Ir62–O66": 2.59}, "angles_deg": {"Ir63–O66–Ir65": 110, "Ir62–O66–Ir65": 140}, "imaginary_wavenumber_per_cm": 217, "bonded_neighbours_Å": {"Ir62": "9 Ir at 2.63 to 2.77", "Ir63": "O66 2.03, 9 Ir at 2.67 to 2.77", "Ir65": "Ir52 2.43, Ir56 2.46, Ir51 2.52", "O66": "Ir51 2.00, Ir63 2.03"}, "bader_charges_e": {"Ir62": 0.02, "Ir63": 0.2, "Ir65": 0.1, "O66": -0.81}, "moments_muB": {"cell": 1.31, "Ir62": 0.0, "Ir63": 0.01, "Ir65": 0.8, "O66": 0.02}, "work_function_eV": 5.16, "dipole_e_Å": 0.27, "other_bonds_since_the_reactants": "Ir51–Ir65 formed, and Ir53–Ir65 parted"}, {"state": "the path's end", "is": "a minimum", "energy_eV": -0.05, "lengths_Å": {"Ir65–O66": 1.81, "Ir63–O66": 3.51, "Ir62–O66": 3.55}, "bonded_neighbours_Å": {"Ir62": "9 Ir at 2.65 to 2.74", "Ir63": "9 Ir at 2.66 to 2.76", "Ir65": "O66 1.81, Ir56 2.42, Ir52 2.43, Ir51 2.66", "O66": "Ir65 1.81, Ir51 2.05"}, "bader_charges_e": {"Ir62": -0.05, "Ir63": -0.05, "Ir65": 0.41, "O66": -0.75}, "moments_muB": {"cell": 0.5, "Ir62": 0.0, "Ir63": 0.0, "Ir65": 0.3, "O66": 0.04}, "work_function_eV": 5.42, "dipole_e_Å": 0.13, "other_bonds_since_the_reactants": "Ir51–Ir65 formed, and Ir53–Ir65 parted"}, {"state": "the surface after the step", "is": "a minimum", "bonded_neighbours_Å": {"Ir62": "9 Ir at 2.68 to 2.71", "Ir63": "9 Ir at 2.68 to 2.71"}, "bader_charges_e": {"Ir62": -0.07, "Ir63": -0.07}, "work_function_eV": 5.63, "dipole_e_Å": 0.01}, {"state": "the leaving gas", "is": "a molecule of IrO", "lengths_Å": {"Ir65–O66": 1.71}, "bonded_neighbours_Å": {"Ir65": "O66 1.71", "O66": "Ir65 1.71"}, "bader_charges_e": {"Ir65": 0.56, "O66": -0.56}, "moments_muB": {"molecule": 3.0, "Ir65": 2.3, "O66": 0.7}, "homo_lumo_gap_eV": {"r²SCAN+rVV10": 0.98}}]}, "structures": {"about": "Positions in Å of the reacting groups and the atoms that hold them, with the vacuum along +z. The minima and saddles are r²SCAN+rVV10's. The slab is periodic in its plane, so two bonded atoms may be printed a cell apart.", "the path's start": "Ir51 2.77 1.54 12.75; Ir52 1.29 3.97 12.67; Ir56 4.15 3.92 12.62; Ir62 1.35 -0.84 12.63; Ir63 -0.05 1.55 12.63; Ir65 2.72 3.41 14.54; O66 1.29 0.72 13.91", "the saddle": "Ir51 2.75 1.46 12.69; Ir52 1.28 4.00 12.63; Ir56 4.14 3.92 12.67; Ir62 1.35 -0.85 12.57; Ir63 -0.01 1.56 12.65; Ir65 2.64 3.23 14.49; O66 1.36 1.23 14.11", "the path's end": "Ir51 2.71 1.44 12.70; Ir52 1.23 3.95 12.63; Ir56 4.19 3.95 12.64; Ir62 1.34 -0.82 12.56; Ir63 -0.05 1.53 12.57; Ir65 2.71 3.42 14.48; O66 2.71 1.63 14.74"}, "run_times": ["search for an adatom's site with the learned potential PET-MAD and D3(BJ), 2 runs (66 atoms): 180 to 429 s each on 16 vCPUs (AMD EPYC, Intel Xeon).", "r²SCAN+rVV10 relaxation, with the learned potential PET-MAD choosing the steps, 7 runs (64 to 66 atoms): 169 to 1,129 s each on 16 vCPUs (AMD EPYC).", "r²SCAN+rVV10 single point, with a search for lower electronic states, 10 runs (64 to 66 atoms): 404 to 1,568 s each on 16 vCPUs (AMD EPYC, Intel Xeon).", "r²SCAN+rVV10 relaxations of a molecule in the DFT code, from several shapes and spins (2 atoms): 1,134 s on 8 vCPUs (AMD EPYC).", "search for the step's paths with the learned potential PET-MAD and D3(BJ) (66 atoms): 373 s on 16 vCPUs (AMD EPYC).", "starts for a second search with the learned potential PET-MAD and D3(BJ) (66 atoms): 229 s on 8 vCPUs (AMD EPYC).", "searches for saddles and their ends with a learned potential, and not DFT, 6 runs (66 atoms): 13 to 79 s each on one shared H100.", "single points on a second search's paths with the learned potential PET-MAD and D3(BJ) (66 atoms): 37 s on 4 vCPUs (AMD EPYC).", "r²SCAN+rVV10 search for saddles and their ends in the DFT code, with the learned potential PET-MAD choosing the steps (66 atoms): 5,953 s on 16 vCPUs (AMD EPYC).", "r²SCAN+rVV10 relaxation of a molecule in the DFT code, with the learned potential PET-MAD choosing the steps, 2 runs (2 atoms): 163 to 187 s each on 8 vCPUs (Intel Xeon).", "r²SCAN+rVV10 single point of a molecule in the DFT code, with a search for lower electronic states, 2 runs (2 atoms): 218 to 224 s each on 8 vCPUs (AMD EPYC).", "rev-vdW-DF2 single point of a molecule in the DFT code, with a search for lower electronic states (2 atoms): 169 s on 8 vCPUs (AMD EPYC).", "RPBE single point of a molecule in the DFT code, with a search for lower electronic states (2 atoms): 57 s on 8 vCPUs (AMD EPYC).", "rev-vdW-DF2 single point, with a search for lower electronic states, 2 runs (66 atoms): 302 to 402 s each on 16 vCPUs (AMD EPYC).", "RPBE single point, with a search for lower electronic states, 2 runs (66 atoms): 280 to 291 s each on 16 vCPUs (AMD EPYC).", "rev-vdW-DF2 single points on 3 structures in the DFT code, with a search for lower electronic states (66 atoms): 809 s on 16 vCPUs (AMD EPYC).", "RPBE single points on 3 structures in the DFT code, with a search for lower electronic states (66 atoms): 909 s on 16 vCPUs (Intel Xeon).", "r²SCAN+rVV10 force constants by finite differences in the DFT code, 4 runs (64 to 66 atoms): 1,231 to 3,970 s each on 16 vCPUs (AMD EPYC, Intel Xeon).", "r²SCAN+rVV10 force constants by finite differences in the DFT code (2 atoms): 272 s on 8 vCPUs (AMD EPYC).", "relaxations with a learned potential, and not DFT (66 atoms): 1 s on one shared H100.", "r²SCAN+rVV10 rough relaxation of a proposed saddle across its mode in the DFT code, with the learned potential PET-MAD choosing the steps (66 atoms): 508 s on 16 vCPUs (AMD EPYC)."]}